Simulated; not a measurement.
{"formula": "Nb3Ir2In3", "space_group": "P-62m", "property": "plasma frequency and Fermi velocity", "method": {"name": "r²SCAN", "program": "The DFT code and BoltzTraP2 26.3.1", "known_error": "In our tests on 28 metals, its plasma frequencies missed the measured ones by 13% in the median and were mostly too high, most of all in the magnets Fe and FeSn, at 1.7 and 2.6 times the measured."}, "notes": ["BoltzTraP2 interpolated the bands from 144 irreducible k-points. The sums over the Fermi surface are at 300 K, without spin–orbit coupling. The plasma frequency is Drude's, unscreened. All electrons are taken to have one mean free path λ, which isn't calculated. Correlations that make electrons heavier are left out."], "structure": {"cell": {"a": 7.595, "c": 2.935}, "sites": [["Nb", "3f", 0.3976, 0, 0], ["Ir", "2d", "1/3", "2/3", 0.5], ["In", "3g", 0.7595, 0, 0.5]], "relaxed_in": "r²SCAN", "starting_structure": "a calculated one from the Alexandria database"}, "values": {"plasma_frequency_eV": 3.19, "rms_fermi_velocity_1e5_m_per_s": 3.65, "resistivity_times_mean_free_path_1e-16_ohm_m2": 20.1, "lowest_plasma_frequency_eV": 2.84, "highest_plasma_frequency_eV": 3.79, "resistivity_times_mean_free_path_along_best_axis_1e-16_ohm_m2": 13.3, "resistivity_times_mean_free_path_along_worst_axis_1e-16_ohm_m2": 26.8}, "ground_state": {"method": "r²SCAN", "program": "dft", "energy_above_hull_meV_per_atom": 53, "magnetic_order": "none"}, "notes_on_the_results": {"notes": ["The plasma frequency is 2.84 eV in the ab plane and 3.79 along c, with a root mean square of 3.19. On their own k-mesh, these sums have 0.53 states per eV and atom at the Fermi level.", "The resistivity times λ is 26.8 × 10⁻¹⁶ Ω m² in the ab plane and 13.3 along c, with a harmonic mean of 20.1."]}, "run_times": {"this_property": ["r²SCAN single point with band energies, 2 runs (8 atoms, 351 k-points): 25 s (bands at 63 k-points) and 38 s (bands at 144 k-points) on 4 vCPUs (Intel Xeon).", "r²SCAN single point with band energies (8 atoms, 351 k-points, bands at 320 k-points): 23 s on 16 vCPUs (Intel Xeon).", "BoltzTraP2, band interpolation and Boltzmann transport, 2 runs (8 atoms, 7 bands): 6 s (63 irreducible k-points) and 6 s (144 irreducible k-points) on 4 vCPUs (AMD EPYC).", "Together these used 11 vCPU-minutes."]}}